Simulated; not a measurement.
{"formula": "Mg7Zr", "space_group": "I4/mmm", "property": "relaxed structure and formation energy", "method": {"name": "r²SCAN", "program": "dft", "known_error": "On alloys and other crystals with few anions or none in our tests, it missed measured formation enthalpies by 0.05 eV per atom and volumes by 1.5% on average. Its competing phases and elements may have used any of our builds. Put on one zero, their energies agreed within 0.13 meV per atom in nine of ten, but about one magnetic run in fifty ended in another state."}, "notes": ["A learned potential took the relaxation's first steps, and DFT finished it. No distortion of lower symmetry was looked for, except any that an order of spins or orbitals brings, so the crystal may be unstable against one.", "The hull is built from a list of measured and predicted phases of these elements, in the same method. Most of those were relaxed by a learned potential and then loosely by DFT, which in a few left the potential's cell as it was.", "In our tests the cohesive energies of 22 transition metals missed by 0.4 eV per atom on average, and a compound carries its elements' errors in proportion.", "The states at the Fermi level are averaged over about 0.1 eV.", "A label such as Mg1 counts that element's sites, in the structure's order.", "The formation energy is relative to hcp Mg and ω-Zr (lower in r²SCAN than its usual form)."], "caution": "Some of these results are doubtful; see the notes after them.", "structure": {"cell": {"a": 4.528, "c": 17.384}, "sites": [["Mg", "2a", 0, 0, 0], ["Mg", "4e", 0, 0, 0.2562], ["Mg", "8g", 0, 0.5, 0.1239], ["Zr", "2b", 0, 0, 0.5]], "relaxed_in": "r²SCAN", "before_relaxation": {"source": "a calculated one from the Alexandria database", "space_group": "I4/mmm", "cell": {"a": 4.523, "c": 17.559}, "sites": [["Mg", "2a", 0, 0, 0], ["Mg", "4e", 0, 0, 0.2558], ["Mg", "8g", 0, 0.5, 0.1234], ["Zr", "2b", 0, 0, 0.5]]}}, "values": {"formation_energy_eV_per_atom": 0.012, "energy_above_hull_meV_per_atom": 17, "cohesive_energy_eV_per_atom": 2.2, "band_gap_eV": 0.0, "states_at_fermi_level_per_eV_per_atom": 0.45, "unenhanced_sommerfeld_coefficient_mJ_per_K2_per_mol_of_atoms": 1.06, "density_g_per_cm3": 2.43, "volume_Å3_per_atom": 22.28, "magnetic_order": "antiferromagnetic", "kind_of_order_is_decided_in_this_method": true, "net_moment_μB_per_formula_unit": 0.0, "dimensions_of_bonding": 3, "is_polar": false, "nearest_neighbours_Å": {"Mg–Mg": 3.08, "Mg–Zr": 3.13}, "neighbours": {"Mg1": "8 Mg at 3.13 Å and 4 Zr at 3.20 Å [cuboctahedron]", "Mg2": "12 Mg (4 at 3.08, 4 at 3.21 and 4 at 3.23 Å) [cuboctahedron]", "Mg3": "10 Mg at 3.08 to 3.23 Å and 2 Zr at 3.13 Å [cuboctahedron]", "Zr": "12 Mg (8 at 3.13 and 4 at 3.20 Å) [cuboctahedron]"}, "lowest_mixture_of_other_formulas": [{"formula": "Mg", "share_of_atoms": 0.75}, {"formula": "MgZr", "space_group": "P4/nmm", "share_of_atoms": 0.25, "formation_energy_eV_per_atom": -0.023, "structure_is_from": "OQMD"}], "energy_above_that_mixture_meV_per_atom": 17}, "notes_on_the_results": {"notes": ["Learned potentials relaxed some other structures of this formula and put them higher, and DFT didn't calculate them, so one may still be lower. The nearest is in space group P-6m2, and is estimated to lie about 45 meV per atom higher.", "The relaxed crystal is itself among the listed phases, one from Alexandria.", "Only some starts reach its moments, and DFT often gives such a metal moments that the real one lacks, so this one's may not be real."]}, "run_times": {"relaxation_and_ground_state": ["The learned potential PET-MAD, first guess at the structure, which DFT may not use (8 atoms): 16 s on 4 vCPUs (Intel Xeon).", "r²SCAN single point, 11 runs: from 6 s (8 atoms, 243 k-points, light settings) to 33 s (8 atoms, 576 k-points, spin-polarised) on 4 vCPUs, summing to 2.8 min.", "r²SCAN single point, 4 runs (16 atoms, spin-polarised): from 9 s (100 k-points, light settings) to 34 s (288 k-points) on 16 vCPUs (AMD EPYC), summing to 78 s.", "r²SCAN relaxation, 2 runs (8 atoms, 243 k-points): 9 s (4 steps) and 16 s (5 steps) on 4 vCPUs.", "r²SCAN relaxation, 5 runs: from 7 s (8 atoms, 512 k-points, 5 steps) to 64 s (16 atoms, 288 k-points, spin-polarised, 4 steps) on 16 vCPUs (AMD EPYC), summing to 1.8 min.", "r²SCAN single point, 2 runs (16 atoms, 288 k-points, spin-polarised): 3.2 to 3.7 min each on 16 vCPUs (AMD EPYC).", "r²SCAN relaxation (16 atoms, 288 k-points, spin-polarised, 6 steps): 7.9 min on 32 vCPUs (Intel Xeon).", "r²SCAN single point with band energies (16 atoms, 288 k-points, bands at 196 k-points, spin-polarised): 42 s on 16 vCPUs (AMD EPYC).", "Together these used 7.3 vCPU-hours."]}}